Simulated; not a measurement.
{"material": "amorphous Ta₇₁Y₂₉ oxide", "nominal_atomic_percent": {"O": 68.85, "Ta": 22.12, "Y": 9.03}, "how_its_cells_were_made": "The learned potential PET-MAD-S 1.6 cooled 6 melts of about 100 atoms (starting temperature 4300 to 4500 K) at 95 to 98 K/ps, with its pressure corrected to DFT's, to 45% of their starting temperature, and then to 300 K in a few ps. VASP, in r²SCAN+rVV10 without spin, then relaxed each glass's atoms and volume at 0 K. Springs kept the hot anions from pairing. So fast a quench leaves more disorder than a real glass has, and the composition may really crystallise or unmix.", "cell": "Number 2 of 6. One cell's values scatter about the glass's.", "atoms_in_the_cell": {"O": 66, "Ta": 21, "Y": 9}, "structure": {"method": "A learned potential's quench, last relaxed in r²SCAN+rVV10 by our DFT code.", "cubic_cell_side_angstrom": 10.903, "positions_angstrom": {"O": [[1.26, 1.28, 7.01], [10.86, 5.69, 8.73], [9.04, 7.12, 2.35], [1.64, 2.86, 9.74], [9.94, 0.28, 7.63], [7.05, 10.29, 3.07], [4.39, 9.47, 3.88], [7.05, 8.7, 0.81], [1.89, 4.87, 3.67], [8.04, 8.84, 5.3], [1.96, 8.61, 4.61], [9.58, 7.98, 10.85], [2.58, 10.61, 9.27], [0.21, 0.27, 10.01], [6.5, 7.38, 3.72], [9.04, 2.99, 0.02], [5.17, 0.06, 1.38], [6.12, 0.09, 5.39], [1.98, 10.87, 3.56], [1.5, 7.19, 2.49], [5.17, 1.15, 7.82], [1.52, 6.08, 6.33], [4.23, 6.63, 1.83], [7.29, 10.1, 7.81], [7.72, 1.53, 1.83], [8.95, 10.52, 0.33], [10.67, 7.96, 4.42], [10.15, 3.08, 7.19], [9.44, 6.83, 6.74], [5.38, 5.93, 7.12], [3.74, 4.02, 0.51], [2.91, 5.38, 8.38], [6.44, 3.45, 2.83], [6.77, 0.69, 10.37], [10.75, 9.03, 8.83], [10.56, 5.44, 4.32], [3.42, 6.77, 4.88], [7.15, 5.46, 1.53], [4.93, 3.78, 8.69], [2.69, 0.89, 1.21], [2.66, 6.36, 10.54], [4.18, 1.58, 10.28], [2.79, 3.74, 6.46], [4.4, 1.45, 3.79], [6.41, 3.38, 10.86], [8.39, 1.43, 5.71], [8.52, 5.77, 10.3], [10.47, 10.73, 4.96], [5.34, 8.6, 6.09], [3.46, 10.66, 6.2], [0.0, 9.71, 1.97], [3.32, 9.36, 1.27], [0.15, 2.5, 4.55], [7.48, 2.1, 8.37], [1.54, 9.19, 7.11], [9.4, 3.89, 2.53], [7.91, 7.6, 8.54], [3.48, 7.66, 7.47], [5.4, 6.44, 9.88], [6.12, 2.63, 5.96], [4.94, 9.4, 9.77], [1.17, 3.23, 1.7], [1.43, 8.47, 10.77], [7.8, 4.69, 7.69], [7.39, 5.08, 4.92], [4.76, 4.59, 5.16]], "Ta": [[2.45, 2.64, 0.45], [3.71, 0.01, 2.83], [3.36, 8.89, 5.93], [6.37, 9.08, 4.48], [4.14, 5.17, 9.87], [7.17, 10.63, 1.11], [5.84, 2.26, 9.5], [8.95, 5.97, 8.45], [3.89, 10.56, 10.66], [8.09, 7.06, 0.83], [10.68, 9.44, 0.05], [7.82, 3.56, 1.35], [0.23, 3.88, 3.3], [6.87, 0.79, 6.99], [0.48, 9.66, 3.8], [6.45, 4.48, 6.34], [1.31, 6.58, 4.44], [2.75, 7.5, 1.19], [1.01, 10.67, 8.2], [3.55, 5.57, 6.39], [10.27, 1.59, 6.12]], "Y": [[8.75, 6.8, 4.5], [6.81, 1.62, 3.87], [1.12, 3.95, 7.89], [3.89, 1.87, 6.01], [5.78, 8.03, 8.27], [5.51, 5.45, 3.16], [9.13, 8.97, 7.23], [1.51, 7.34, 8.68], [9.08, 1.27, 9.75]]}}, "density": {"method": "The volume that VASP's r²SCAN+rVV10 gave after the learned potential's quench.", "known_error": "It was 4% from the measured density (root mean square) in 45 oxide glasses and dense films.", "g_per_cm3": 7.25}, "thermal_conductivity": {"method": "Calculated by the harmonic theory of Allen and Feldman, in r²SCAN+rVV10 without spin, by our plane-wave PAW DFT code. That relaxed the cell's atoms again at its volume, to 0.003 eV/Å, and found its force constants by perturbation theory, at 500 eV and Γ. They were interpolated to 4×4×4 wavevectors, with the long-ranged forces of the Born charges. A mode's diffusivity sums its couplings to the others by the heat flux, and we gave that sum's delta function a Gaussian's standard deviation of 1.1 meV, which is four spacings of the lower half of the modes. The modes have Bose–Einstein statistics, and the structure is frozen at every temperature. Anharmonicity, the long free paths of sound waves, any electrons' heat and a film's interfaces are left out.", "known_error": "It usually reads low, and it failed its check on films. For about 55 bulk oxide glasses at room temperature, it gave a median 0.8 of the measured value, and 0.65 to 1.1 for eight in ten. About a quarter of those were measured as diffusivities, which we multiplied by our own heat capacities. For 19 oxide and nitride films the median was 0.8 too, but that range was 0.5 to 1.6, and it predicted the changes between one laboratory's films no better than assuming none. In–Zn and In–Ga–Zn oxides read 0.45 to 0.75, and no oxide of Hf or Zr could be checked. Other temperatures are nearly unchecked, and the cold values can be much lower still, as Si₃N₄'s was at 100 K.", "at_300_k_w_per_m_k": 0.747, "along_x_y_and_z_at_300_k_w_per_m_k": [0.722, 0.758, 0.76], "by_temperature_w_per_m_k": {"100 K": 0.388, "150 K": 0.525, "200 K": 0.623, "250 K": 0.695, "300 K": 0.747, "400 K": 0.814, "500 K": 0.853, "600 K": 0.876}}, "dielectric_response": {"method": "Perturbation theory in r²SCAN+rVV10 by our DFT code, on a shifted 2×2×2 mesh, with the ions' part from the harmonic modes at Γ. One soft mode can dominate that part in a cell.", "known_error": "These weren't themselves checked against measurements. In 356 oxide cells both constants were a median 2% above those of a method in VASP, whose static constant erred by about 25% against measured oxides. That one was 1.6 to 1.8 times too high for five of nine films with much La or Zr, and only 0.4 to 0.6 of the four highest measured constants, those of Nb₂O₅, SrTa₂O₆, LaLuO₃ and a bismuth borate.", "electronic_dielectric_constant": 4.23, "static_dielectric_constant": 19.3, "mean_born_charges_e": {"O": -2.45, "Ta": 5.96, "Y": 4.08}}, "run_times": ["r²SCAN+rVV10 relaxation, perturbation theory with a field and Allen–Feldman sums in our DFT code (96 atoms): 499 s on 16 vCPUs (AMD EPYC)."]}